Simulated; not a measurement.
{"series": "Ions by the loss of SH from M(SH)3, in the gas", "what_changes": "the central atom, M", "about": "These values are gathered from the members' own records, and the series may have further members that aren't given here. A pair of members is compared in the methods that have both. The methods disagree on it if two put it in opposite orders, each by more than any stated margin, and it's otherwise too close to tell if one is within that margin. Signs are counted likewise. A percentage is null where the mean size is within the margin. Agreement between methods doesn't show that they're right.", "quantities": [{"quantity": "the threshold at 0 K of dissociative attachment, with the electron on what is lost, in eV", "methods_and_checks": ["A threshold is the least energy that an electron has to bring for the parts at rest, with no barrier or resonance calculated, and a negative one means that the step gives out energy. Single points in PySCF, in a triple-zeta basis with diffuse functions (quadruple zeta for CCSD(T)), on ωB97X-D3(BJ) structures, with a shared spin–orbit shift and, unless the value is vertical, zero-point energy. A member may never have been made. Each ion has the lowest form that any start reached. Other isomers weren't searched for, and may lie lower. Thresholds of attachment aren't checked against measurements."], "members": [{"member": "e⁻ + Sc(SH)3 → Sc(SH)2 + SH⁻", "ωB97M-V": 1.6, "PBE0-D3(BJ)": 1.72, "r²SCAN-D4": 1.78, "B2GP-PLYP-D3(BJ)": 1.84, "CCSD(T)": 1.81}, {"member": "e⁻ + Y(SH)3 → Y(SH)2 + SH⁻", "ωB97M-V": 1.87, "PBE0-D3(BJ)": 1.85, "r²SCAN-D4": 1.9, "B2GP-PLYP-D3(BJ)": 1.85, "CCSD(T)": 1.85}, {"member": "e⁻ + La(SH)3 → La(SH)2 + SH⁻", "ωB97M-V": 1.89, "PBE0-D3(BJ)": 1.81, "r²SCAN-D4": 1.76, "B2GP-PLYP-D3(BJ)": 1.82, "CCSD(T)": 1.81}, {"member": "e⁻ + Ti(SH)3 → Ti(SH)2 + SH⁻", "ωB97M-V": 1.01, "PBE0-D3(BJ)": 1.17, "r²SCAN-D4": 1.3, "B2GP-PLYP-D3(BJ)": 1.26, "CCSD(T)": 1.26}, {"member": "e⁻ + Zr(SH)3 → Zr(SH)2 + SH⁻", "note": "The singlet of Zr(SH)2 lies too close to its triplet to be sure of its spin.", "ωB97M-V": 1.73, "PBE0-D3(BJ)": 1.75, "r²SCAN-D4": 1.75, "B2GP-PLYP-D3(BJ)": 1.87, "CCSD(T)": 1.81}, {"member": "e⁻ + Hf(SH)3 → Hf(SH)2 + SH⁻", "ωB97M-V": 1.53, "PBE0-D3(BJ)": 1.8, "r²SCAN-D4": 1.92, "B2GP-PLYP-D3(BJ)": 1.72, "CCSD(T)": 1.53}, {"member": "e⁻ + V(SH)3 → V(SH)2 + SH⁻", "ωB97M-V": 0.46, "PBE0-D3(BJ)": 0.71, "r²SCAN-D4": 0.96, "B2GP-PLYP-D3(BJ)": 0.7, "CCSD(T)": 0.72}, {"member": "e⁻ + Nb(SH)3 → Nb(SH)2 + SH⁻", "ωB97M-V": 1.24, "PBE0-D3(BJ)": 1.35, "r²SCAN-D4": 1.37, "B2GP-PLYP-D3(BJ)": 1.43, "CCSD(T)": 1.3}, {"member": "e⁻ + Ta(SH)3 → Ta(SH)2 + SH⁻", "note": "Ta(SH)3 has 3 further Ta–H contacts at a bonding distance (2.16, 2.17, 2.18 Å). The methods disagree on the spin of Ta(SH)3: the triplet is lower in PBE0-D3(BJ) and r²SCAN-D4, by up to 0.10 eV. The relaxed Ta(SH)3 is taken as the singlet in every method. The methods disagree on the spin of Ta(SH)2: the quartet is lower in PBE0-D3(BJ), by up to 0.07 eV. The relaxed Ta(SH)2 is taken as the doublet in every method. Its own record has more doubts.", "ωB97M-V": 1.51, "PBE0-D3(BJ)": 1.69, "r²SCAN-D4": 1.67, "B2GP-PLYP-D3(BJ)": 1.83, "CCSD(T)": 1.62}, {"member": "e⁻ + B(SH)3 → B(SH)2 + SH⁻", "ωB97M-V": 2.08, "PBE0-D3(BJ)": 2.04, "r²SCAN-D4": 1.88, "B2GP-PLYP-D3(BJ)": 2.07, "CCSD(T)": 2.03}, {"member": "e⁻ + Al(SH)3 → Al(SH)2 + SH⁻", "ωB97M-V": 1.75, "PBE0-D3(BJ)": 1.65, "r²SCAN-D4": 1.61, "B2GP-PLYP-D3(BJ)": 1.72, "CCSD(T)": 1.72}, {"member": "e⁻ + Ga(SH)3 → Ga(SH)2 + SH⁻", "ωB97M-V": 1.18, "PBE0-D3(BJ)": 1.21, "r²SCAN-D4": 1.15, "B2GP-PLYP-D3(BJ)": 1.26, "CCSD(T)": 1.24}, {"member": "e⁻ + In(SH)3 → In(SH)2 + SH⁻", "ωB97M-V": 0.82, "PBE0-D3(BJ)": 0.81, "r²SCAN-D4": 0.73, "B2GP-PLYP-D3(BJ)": 0.83, "CCSD(T)": 0.82}, {"member": "e⁻ + Si(SH)3 → Si(SH)2 + SH⁻", "ωB97M-V": -0.45, "PBE0-D3(BJ)": -0.09, "r²SCAN-D4": -0.08, "B2GP-PLYP-D3(BJ)": -0.23, "CCSD(T)": -0.37}, {"member": "e⁻ + Ge(SH)3 → Ge(SH)2 + SH⁻", "ωB97M-V": -0.98, "PBE0-D3(BJ)": -0.75, "r²SCAN-D4": -0.76, "B2GP-PLYP-D3(BJ)": -0.85, "CCSD(T)": -0.96}, {"member": "e⁻ + Sn(SH)3 → Sn(SH)2 + SH⁻", "ωB97M-V": -1.01, "PBE0-D3(BJ)": -0.85, "r²SCAN-D4": -0.85, "B2GP-PLYP-D3(BJ)": -0.99, "CCSD(T)": -1.06}, {"member": "e⁻ + P(SH)3 → P(SH)2 + SH⁻", "ωB97M-V": 0.36, "PBE0-D3(BJ)": 0.38, "r²SCAN-D4": 0.26, "B2GP-PLYP-D3(BJ)": 0.35, "CCSD(T)": 0.31}, {"member": "e⁻ + As(SH)3 → As(SH)2 + SH⁻", "ωB97M-V": 0.17, "PBE0-D3(BJ)": 0.26, "r²SCAN-D4": 0.16, "B2GP-PLYP-D3(BJ)": 0.24, "CCSD(T)": 0.18}, {"member": "e⁻ + Sb(SH)3 → Sb(SH)2 + SH⁻", "ωB97M-V": 0.25, "PBE0-D3(BJ)": 0.35, "r²SCAN-D4": 0.27, "B2GP-PLYP-D3(BJ)": 0.34, "CCSD(T)": 0.27}, {"member": "e⁻ + Bi(SH)3 → Bi(SH)2 + SH⁻", "ωB97M-V": 0.01, "PBE0-D3(BJ)": 0.14, "r²SCAN-D4": 0.07, "B2GP-PLYP-D3(BJ)": 0.13, "CCSD(T)": 0.02}], "agreement": {"margin": 0.05, "all methods": {"on_each_member's_sign": {"agree": 19, "disagree": 0, "too_close_to_tell": 1}, "on_each_pair's_order": {"agree": 164, "disagree": 9, "too_close_to_tell": 17}}, "PBE0-D3(BJ) against ωB97M-V": {"on_each_member's_sign": {"agree": 19, "disagree": 0, "too_close_to_tell": 1}, "on_each_pair's_order": {"agree": 175, "disagree": 3, "too_close_to_tell": 12}, "mean_difference": 0.099, "mean_absolute_difference_as_percent_of_the_mean_size": 11.3, "mean_absolute_difference_in_changes_between_members_as_percent_of_their_mean_size": 13.0}, "r²SCAN-D4 against ωB97M-V": {"on_each_member's_sign": {"agree": 19, "disagree": 0, "too_close_to_tell": 1}, "on_each_pair's_order": {"agree": 171, "disagree": 8, "too_close_to_tell": 11}, "mean_difference": 0.0915, "mean_absolute_difference_as_percent_of_the_mean_size": 14.7, "mean_absolute_difference_in_changes_between_members_as_percent_of_their_mean_size": 20.3}, "B2GP-PLYP-D3(BJ) against ωB97M-V": {"on_each_member's_sign": {"agree": 19, "disagree": 0, "too_close_to_tell": 1}, "on_each_pair's_order": {"agree": 172, "disagree": 2, "too_close_to_tell": 16}, "mean_difference": 0.108, "mean_absolute_difference_as_percent_of_the_mean_size": 11.2, "mean_absolute_difference_in_changes_between_members_as_percent_of_their_mean_size": 12.0}, "CCSD(T) against ωB97M-V": {"on_each_member's_sign": {"agree": 19, "disagree": 0, "too_close_to_tell": 1}, "on_each_pair's_order": {"agree": 177, "disagree": 1, "too_close_to_tell": 12}, "mean_difference": 0.0445, "mean_absolute_difference_as_percent_of_the_mean_size": 6.6, "mean_absolute_difference_in_changes_between_members_as_percent_of_their_mean_size": 9.8}}}, {"quantity": "the threshold at 0 K of dissociative ionisation, in eV", "methods_and_checks": ["A threshold is the least energy that an electron has to bring for the parts at rest, with no barrier or resonance calculated, and a negative one means that the step gives out energy. Single points in PySCF, in a triple-zeta basis with diffuse functions (quadruple zeta for CCSD(T)), on ωB97X-D3(BJ) structures, with a shared spin–orbit shift and, unless the value is vertical, zero-point energy. A member may never have been made. Each ion has the lowest form that any start reached. Other isomers weren't searched for, and may lie lower. The check that follows covers only the members that are marked as within it. On 16 measured thresholds of dissociative ionisation (of halomethanes, three hydrides and three carbonyls), ωB97M-V is off by a mean of 0.25 eV (2.1%), which passes the limit of 3% that was set beforehand, as do its trends."], "members": [{"member": "e⁻ + Sc(SH)3 → Sc(SH)2⁺ + SH + 2 e⁻", "ωB97M-V": 10.64, "PBE0-D3(BJ)": 10.59, "r²SCAN-D4": 10.53, "B2GP-PLYP-D3(BJ)": 10.7, "CCSD(T)": 10.77}, {"member": "e⁻ + Y(SH)3 → Y(SH)2⁺ + SH + 2 e⁻", "ωB97M-V": 10.32, "PBE0-D3(BJ)": 10.2, "r²SCAN-D4": 10.18, "B2GP-PLYP-D3(BJ)": 10.24, "CCSD(T)": 10.37}, {"member": "e⁻ + La(SH)3 → La(SH)2⁺ + SH + 2 e⁻", "ωB97M-V": 9.7, "PBE0-D3(BJ)": 9.62, "r²SCAN-D4": 9.59, "B2GP-PLYP-D3(BJ)": 9.61, "CCSD(T)": 9.68}, {"member": "e⁻ + Ti(SH)3 → Ti(SH)2⁺ + SH + 2 e⁻", "ωB97M-V": 10.83, "PBE0-D3(BJ)": 10.83, "r²SCAN-D4": 10.88, "B2GP-PLYP-D3(BJ)": 10.87, "CCSD(T)": 10.99}, {"member": "e⁻ + Zr(SH)3 → Zr(SH)2⁺ + SH + 2 e⁻", "ωB97M-V": 10.78, "PBE0-D3(BJ)": 10.74, "r²SCAN-D4": 10.74, "B2GP-PLYP-D3(BJ)": 10.8, "CCSD(T)": 10.86}, {"member": "e⁻ + Hf(SH)3 → Hf(SH)2⁺ + SH + 2 e⁻", "ωB97M-V": 11.02, "PBE0-D3(BJ)": 10.94, "r²SCAN-D4": 11.0, "B2GP-PLYP-D3(BJ)": 10.94, "CCSD(T)": 11.05}, {"member": "e⁻ + V(SH)3 → V(SH)2⁺ + SH + 2 e⁻", "note": "In the reference determinant of B2GP-PLYP-D3(BJ), V(SH)2⁺ is a mixture of spins (⟨S²⟩ is 2.29, against 2.00 for a pure triplet), which makes B2GP-PLYP-D3(BJ) less sure.", "ωB97M-V": 10.83, "PBE0-D3(BJ)": 10.86, "r²SCAN-D4": 10.92, "B2GP-PLYP-D3(BJ)": 10.94, "CCSD(T)": 10.97}, {"member": "e⁻ + Nb(SH)3 → Nb(SH)2⁺ + SH + 2 e⁻", "ωB97M-V": 10.86, "PBE0-D3(BJ)": 10.83, "r²SCAN-D4": 10.8, "B2GP-PLYP-D3(BJ)": 10.8, "CCSD(T)": 10.87}, {"member": "e⁻ + Ta(SH)3 → Ta(SH)2⁺ (rearranged) + SH + 2 e⁻", "note": "Ta(SH)3 has 3 further Ta–H contacts at a bonding distance (2.16, 2.17, 2.18 Å). Ta(SH)2⁺ has 1 stretched or broken S–H bond (2.84 Å) and 1 new Ta–H contact at a bonding distance (1.73 Å). So this value isn't comparable with an intact ion's. The methods disagree on the spin of Ta(SH)3: the triplet is lower in PBE0-D3(BJ) and r²SCAN-D4, by up to 0.10 eV. The relaxed Ta(SH)3 is taken as the singlet in every method.", "ωB97M-V": 10.23, "PBE0-D3(BJ)": 10.05, "r²SCAN-D4": 9.98, "B2GP-PLYP-D3(BJ)": 9.85, "CCSD(T)": 9.95}, {"member": "e⁻ + B(SH)3 → B(SH)2⁺ + SH + 2 e⁻", "ωB97M-V": 11.16, "PBE0-D3(BJ)": 11.28, "r²SCAN-D4": 11.19, "B2GP-PLYP-D3(BJ)": 11.15, "CCSD(T)": 11.23}, {"member": "e⁻ + Al(SH)3 → Al(SH)2⁺ + SH + 2 e⁻", "ωB97M-V": 11.06, "PBE0-D3(BJ)": 11.09, "r²SCAN-D4": 11.1, "B2GP-PLYP-D3(BJ)": 11.02, "CCSD(T)": 11.14}, {"member": "e⁻ + In(SH)3 → In(SH)2⁺ + SH + 2 e⁻", "ωB97M-V": 10.22, "PBE0-D3(BJ)": 10.18, "r²SCAN-D4": 10.2, "B2GP-PLYP-D3(BJ)": 10.16, "CCSD(T)": 10.25}, {"member": "e⁻ + Si(SH)3 → Si(SH)2⁺ + SH + 2 e⁻", "ωB97M-V": 10.53, "PBE0-D3(BJ)": 10.65, "r²SCAN-D4": 10.58, "B2GP-PLYP-D3(BJ)": 10.54, "CCSD(T)": 10.6}, {"member": "e⁻ + Ge(SH)3 → Ge(SH)2⁺ + SH + 2 e⁻", "ωB97M-V": 10.24, "PBE0-D3(BJ)": 10.31, "r²SCAN-D4": 10.29, "B2GP-PLYP-D3(BJ)": 10.24, "CCSD(T)": 10.29}, {"member": "e⁻ + Sn(SH)3 → Sn(SH)2⁺ + SH + 2 e⁻", "ωB97M-V": 10.06, "PBE0-D3(BJ)": 10.06, "r²SCAN-D4": 10.05, "B2GP-PLYP-D3(BJ)": 10.0, "CCSD(T)": 10.06}, {"member": "e⁻ + P(SH)3 → P(SH)2⁺ + SH + 2 e⁻", "ωB97M-V": 9.91, "PBE0-D3(BJ)": 10.0, "r²SCAN-D4": 9.87, "B2GP-PLYP-D3(BJ)": 9.87, "CCSD(T)": 9.94}, {"member": "e⁻ + As(SH)3 → As(SH)2⁺ + SH + 2 e⁻", "ωB97M-V": 9.85, "PBE0-D3(BJ)": 9.88, "r²SCAN-D4": 9.77, "B2GP-PLYP-D3(BJ)": 9.79, "CCSD(T)": 9.85}, {"member": "e⁻ + Sb(SH)3 → Sb(SH)2⁺ + SH + 2 e⁻", "ωB97M-V": 9.84, "PBE0-D3(BJ)": 9.84, "r²SCAN-D4": 9.76, "B2GP-PLYP-D3(BJ)": 9.76, "CCSD(T)": 9.81}, {"member": "e⁻ + Bi(SH)3 → Bi(SH)2⁺ + SH + 2 e⁻", "ωB97M-V": 9.63, "PBE0-D3(BJ)": 9.61, "r²SCAN-D4": 9.55, "B2GP-PLYP-D3(BJ)": 9.54, "CCSD(T)": 9.55}], "agreement": {"margin": 0.05, "all methods": {"on_each_member's_sign": {"agree": 19, "disagree": 0}, "on_each_pair's_order": {"agree": 153, "disagree": 3, "too_close_to_tell": 15}}, "PBE0-D3(BJ) against ωB97M-V": {"on_each_member's_sign": {"agree": 19, "disagree": 0}, "on_each_pair's_order": {"agree": 155, "disagree": 2, "too_close_to_tell": 14}, "mean_difference": -0.00789, "mean_absolute_difference_as_percent_of_the_mean_size": 0.6, "mean_absolute_difference_in_changes_between_members_as_percent_of_their_mean_size": 15.5}, "r²SCAN-D4 against ωB97M-V": {"on_each_member's_sign": {"agree": 19, "disagree": 0}, "on_each_pair's_order": {"agree": 156, "disagree": 2, "too_close_to_tell": 13}, "mean_difference": -0.0384, "mean_absolute_difference_as_percent_of_the_mean_size": 0.7, "mean_absolute_difference_in_changes_between_members_as_percent_of_their_mean_size": 16.2}, "B2GP-PLYP-D3(BJ) against ωB97M-V": {"on_each_member's_sign": {"agree": 19, "disagree": 0}, "on_each_pair's_order": {"agree": 156, "disagree": 1, "too_close_to_tell": 14}, "mean_difference": -0.0468, "mean_absolute_difference_as_percent_of_the_mean_size": 0.7, "mean_absolute_difference_in_changes_between_members_as_percent_of_their_mean_size": 16.4}, "CCSD(T) against ωB97M-V": {"on_each_member's_sign": {"agree": 19, "disagree": 0}, "on_each_pair's_order": {"agree": 158, "disagree": 1, "too_close_to_tell": 12}, "mean_difference": 0.0274, "mean_absolute_difference_as_percent_of_the_mean_size": 0.7, "mean_absolute_difference_in_changes_between_members_as_percent_of_their_mean_size": 16.9}}}, {"quantity": "the threshold at 0 K of dissociative attachment, with the electron on what remains, in eV", "methods_and_checks": ["A threshold is the least energy that an electron has to bring for the parts at rest, with no barrier or resonance calculated, and a negative one means that the step gives out energy. Single points in PySCF, in a triple-zeta basis with diffuse functions (quadruple zeta for CCSD(T)), on ωB97X-D3(BJ) structures, with a shared spin–orbit shift and, unless the value is vertical, zero-point energy. A member may never have been made. Each ion has the lowest form that any start reached. Other isomers weren't searched for, and may lie lower. Thresholds of attachment aren't checked against measurements."], "members": [{"member": "e⁻ + Sc(SH)3 → Sc(SH)2⁻ + SH", "ωB97M-V": 2.41, "PBE0-D3(BJ)": 2.62, "r²SCAN-D4": 2.7, "B2GP-PLYP-D3(BJ)": 2.56, "CCSD(T)": 2.47}, {"member": "e⁻ + Y(SH)3 → Y(SH)2⁻ + SH", "ωB97M-V": 2.6, "PBE0-D3(BJ)": 2.68, "r²SCAN-D4": 2.86, "B2GP-PLYP-D3(BJ)": 2.55, "CCSD(T)": 2.47}, {"member": "e⁻ + La(SH)3 → La(SH)2⁻ + SH", "note": "The methods disagree on the spin of La(SH)2⁻: the triplet is lower in r²SCAN-D4, by up to 0.07 eV. The relaxed La(SH)2⁻ is taken as the singlet in every method.", "ωB97M-V": 2.83, "PBE0-D3(BJ)": 2.87, "r²SCAN-D4": 3.03, "B2GP-PLYP-D3(BJ)": 2.72, "CCSD(T)": 2.6}, {"member": "e⁻ + Ti(SH)3 → Ti(SH)2⁻ + SH", "note": "The methods disagree on the spin of Ti(SH)2⁻: the quartet is lower in PBE0-D3(BJ) and r²SCAN-D4, by up to 0.05 eV. The relaxed Ti(SH)2⁻ is taken as the doublet in every method. In the reference determinant of B2GP-PLYP-D3(BJ), Ti(SH)2⁻ is a mixture of spins (⟨S²⟩ is 1.07, against 0.75 for a pure doublet), which makes B2GP-PLYP-D3(BJ) less sure.", "ωB97M-V": 1.89, "PBE0-D3(BJ)": 2.21, "r²SCAN-D4": 2.35, "B2GP-PLYP-D3(BJ)": 2.26, "CCSD(T)": 2.08}, {"member": "e⁻ + Zr(SH)3 → Zr(SH)2⁻ + SH", "ωB97M-V": 2.49, "PBE0-D3(BJ)": 2.68, "r²SCAN-D4": 2.72, "B2GP-PLYP-D3(BJ)": 2.62, "CCSD(T)": 2.48}, {"member": "e⁻ + Hf(SH)3 → Hf(SH)2⁻ + SH", "ωB97M-V": 2.66, "PBE0-D3(BJ)": 2.79, "r²SCAN-D4": 2.91, "B2GP-PLYP-D3(BJ)": 2.71, "CCSD(T)": 2.62}, {"member": "e⁻ + V(SH)3 → V(SH)2⁻ + SH", "ωB97M-V": 1.13, "PBE0-D3(BJ)": 1.19, "r²SCAN-D4": 1.49, "B2GP-PLYP-D3(BJ)": 1.26, "CCSD(T)": 1.39}, {"member": "e⁻ + Nb(SH)3 → Nb(SH)2⁻ + SH", "note": "The triplet of Nb(SH)2⁻ lies too close to its quintet to be sure of its spin.", "ωB97M-V": 2.07, "PBE0-D3(BJ)": 2.05, "r²SCAN-D4": 2.11, "B2GP-PLYP-D3(BJ)": 2.22, "CCSD(T)": 2.1}, {"member": "e⁻ + Ta(SH)3 → Ta(SH)2⁻ + SH", "note": "Ta(SH)3 has 3 further Ta–H contacts at a bonding distance (2.16, 2.17, 2.18 Å). The methods disagree on the spin of Ta(SH)3: the triplet is lower in PBE0-D3(BJ) and r²SCAN-D4, by up to 0.10 eV. The relaxed Ta(SH)3 is taken as the singlet in every method. The methods disagree on the spin of Ta(SH)2⁻: the singlet is lower in r²SCAN-D4, by up to 0.09 eV. The relaxed Ta(SH)2⁻ is taken as the triplet in every method.", "ωB97M-V": 2.48, "PBE0-D3(BJ)": 2.62, "r²SCAN-D4": 2.78, "B2GP-PLYP-D3(BJ)": 2.69, "CCSD(T)": 2.5}, {"member": "e⁻ + B(SH)3 → B(SH)2⁻ + SH", "ωB97M-V": 3.2, "PBE0-D3(BJ)": 3.21, "r²SCAN-D4": 3.12, "B2GP-PLYP-D3(BJ)": 3.2, "CCSD(T)": 3.1}, {"member": "e⁻ + Al(SH)3 → Al(SH)2⁻ + SH", "ωB97M-V": 1.95, "PBE0-D3(BJ)": 1.96, "r²SCAN-D4": 2.03, "B2GP-PLYP-D3(BJ)": 1.99, "CCSD(T)": 1.94}, {"member": "e⁻ + In(SH)3 → In(SH)2⁻ + SH", "ωB97M-V": 0.46, "PBE0-D3(BJ)": 0.47, "r²SCAN-D4": 0.41, "B2GP-PLYP-D3(BJ)": 0.38, "CCSD(T)": 0.38}, {"member": "e⁻ + Si(SH)3 → Si(SH)2⁻ + SH", "ωB97M-V": 1.19, "PBE0-D3(BJ)": 1.29, "r²SCAN-D4": 1.28, "B2GP-PLYP-D3(BJ)": 1.26, "CCSD(T)": 1.15}, {"member": "e⁻ + Ge(SH)3 → Ge(SH)2⁻ + SH", "ωB97M-V": 0.39, "PBE0-D3(BJ)": 0.49, "r²SCAN-D4": 0.47, "B2GP-PLYP-D3(BJ)": 0.46, "CCSD(T)": 0.37}, {"member": "e⁻ + Sn(SH)3 → Sn(SH)2⁻ + SH", "ωB97M-V": 0.09, "PBE0-D3(BJ)": 0.16, "r²SCAN-D4": 0.14, "B2GP-PLYP-D3(BJ)": 0.08, "CCSD(T)": 0.03}, {"member": "e⁻ + P(SH)3 → P(SH)2⁻ + SH", "ωB97M-V": 0.91, "PBE0-D3(BJ)": 0.95, "r²SCAN-D4": 0.88, "B2GP-PLYP-D3(BJ)": 0.91, "CCSD(T)": 0.84}, {"member": "e⁻ + As(SH)3 → As(SH)2⁻ + SH", "ωB97M-V": 0.68, "PBE0-D3(BJ)": 0.77, "r²SCAN-D4": 0.71, "B2GP-PLYP-D3(BJ)": 0.73, "CCSD(T)": 0.65}, {"member": "e⁻ + Sb(SH)3 → Sb(SH)2⁻ + SH", "ωB97M-V": 0.66, "PBE0-D3(BJ)": 0.76, "r²SCAN-D4": 0.73, "B2GP-PLYP-D3(BJ)": 0.73, "CCSD(T)": 0.65}, {"member": "e⁻ + Bi(SH)3 → Bi(SH)2⁻ + SH", "ωB97M-V": 0.26, "PBE0-D3(BJ)": 0.4, "r²SCAN-D4": 0.4, "B2GP-PLYP-D3(BJ)": 0.35, "CCSD(T)": 0.25}], "agreement": {"margin": 0.05, "all methods": {"on_each_member's_sign": {"agree": 18, "disagree": 0, "too_close_to_tell": 1}, "on_each_pair's_order": {"agree": 155, "disagree": 7, "too_close_to_tell": 9}}, "PBE0-D3(BJ) against ωB97M-V": {"on_each_member's_sign": {"agree": 19, "disagree": 0}, "on_each_pair's_order": {"agree": 164, "disagree": 2, "too_close_to_tell": 5}, "mean_difference": 0.0958, "mean_absolute_difference_as_percent_of_the_mean_size": 6.1, "mean_absolute_difference_in_changes_between_members_as_percent_of_their_mean_size": 7.7}, "r²SCAN-D4 against ωB97M-V": {"on_each_member's_sign": {"agree": 19, "disagree": 0}, "on_each_pair's_order": {"agree": 162, "disagree": 4, "too_close_to_tell": 5}, "mean_difference": 0.146, "mean_absolute_difference_as_percent_of_the_mean_size": 10.2, "mean_absolute_difference_in_changes_between_members_as_percent_of_their_mean_size": 14.6}, "B2GP-PLYP-D3(BJ) against ωB97M-V": {"on_each_member's_sign": {"agree": 19, "disagree": 0}, "on_each_pair's_order": {"agree": 158, "disagree": 4, "too_close_to_tell": 9}, "mean_difference": 0.07, "mean_absolute_difference_as_percent_of_the_mean_size": 6.0, "mean_absolute_difference_in_changes_between_members_as_percent_of_their_mean_size": 10.3}, "CCSD(T) against ωB97M-V": {"on_each_member's_sign": {"agree": 18, "disagree": 0, "too_close_to_tell": 1}, "on_each_pair's_order": {"agree": 159, "disagree": 2, "too_close_to_tell": 10}, "mean_difference": -0.0147, "mean_absolute_difference_as_percent_of_the_mean_size": 4.6, "mean_absolute_difference_in_changes_between_members_as_percent_of_their_mean_size": 9.5}}}]}